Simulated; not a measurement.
{"formula": "Ba2Zr7O16", "space_group": "R-3", "property": "point defect", "of": {"defect": "Ba vacancy"}, "method": {"name": "HSE06 supercell at one k-point, with the atoms held where r²SCAN left them after a search in PBEsol, and corrected for its size", "program": "VASP 6.6.1, with our DFT code for the band gap and the permittivities, and pydefect 0.10.1 for the correction"}, "notes": ["Charges from +4 to −2 were calculated, in a supercell of 75 atoms whose images lie 9.8 Å apart. There, at one mean-value k-point, away from Γ, VASP relaxed 47 defect structures with PBEsol, and then, with r²SCAN, the best at each charge that the defect held. A relaxation stops, often at its first step in the second functional, once it is predicted to gain under 4 meV more in the first or 8 meV in the second, and that gain is counted. One that runs out of steps may have up to 50 meV left. The size correction (after Kumagai and Oba) uses a static permittivity of 21 to 24 by axis.", "VASP then ran HSE06 on six of the defect's structures and on the perfect cell, with the atoms held. Those are the states that were stable in r²SCAN or might become so, and the hybrid hasn't tested any other charge. The valence-band top is the perfect cell's highest level, moved by r²SCAN's step from its k-point to the true top, and the gap of 5.4 eV is HSE06's by our DFT code.", "At a charge of 0 or above, the vacancy's holes can bond the anions around it in many ways. So further starting structures brought those anions together, or moved one towards the empty site. The most promising new structures, if any, were also relaxed in r²SCAN, and count where it finds them clearly lower. A still lower one isn't ruled out.", "Only the nearest neighbours are listed, so longer bonds may be left out.", "The remaining notes are on the crystal's structure and ground state.", "The gap in r²SCAN is typically 20 to 30% too narrow, by our tests."], "caution": "Some of these results are doubtful; see the notes after them.", "structure": {"cell": {"a": 6.479, "c": 27.197}, "sites": [["Ba", "6c", 0, 0, 0.3337], ["Zr", "3a", 0, 0, 0], ["Zr", "18f", 0.0021, 0.3689, 0.8837], ["O", "6c", 0, 0, 0.2342], ["O", "6c", 0, 0, 0.4315], ["O", "18f", 0.0054, 0.2693, 0.9551], ["O", "18f", 0.0132, 0.2889, 0.1374]], "relaxed_in": "r²SCAN", "starting_structure": "a calculated one from the Materials Project"}, "values": {"host_band_gap_eV": 5.42, "stable_charges": null, "transition_levels": [{"charges": "+3/+1", "above_valence_band_eV": null, "below_conduction_band_eV": null}, {"charges": "+1/0", "above_valence_band_eV": 1.42, "below_conduction_band_eV": 4.0}, {"charges": "0/-2", "above_valence_band_eV": 1.53, "below_conduction_band_eV": 3.9}]}, "ground_state": {"method": "r²SCAN", "program": "our DFT code", "energy_above_hull_meV_per_atom": 34, "magnetic_order": "none"}, "notes_on_the_results": {"notes": ["As the Fermi level rises through the gap, the defect's charge seems to go from +3 to +1, then 0, then −2. (+3/+1) isn't settled: at a charge of +2, a further electron may well be held like the one before it, but this method can't show by how much. Whatever that state's energy, the charges +3 and +1 cross 0.82 eV above the valence-band top and 4.60 eV below the conduction-band bottom. The charge of +1 may not be stable at all, since the state at a charge of +2 may lie lower. (+1/0) lies 1.42 eV above the valence-band top and 4.00 eV below the conduction-band bottom. (0/−2) lies 1.53 eV above the valence-band top and 3.90 eV below the conduction-band bottom. It takes more than one electron at once (negative U), and there the charge −1 lies 0.56 eV higher.", "Counting from the valence-band top, the study from r²SCAN's energies, in the same gap, has (+3/+1) unsettled at 0.74 eV; (+1/0) at 1.38 eV; (0/−2) at 1.40 eV.", "At a charge of −2, its 8 nearest O (at first 2.66 to 2.71 Å away) move about 0.1 Å outwards. At a charge of 0, one O atom nearby moves 1.8 Å, and then has 1 O at 1.51 Å. At a charge of +1, with one unpaired electron and 93% of the atoms' spin on two O, one O atom nearby moves 1.8 Å, and then has 1 O at 1.35 Å. At a charge of +3, with one unpaired electron and 93% of the atoms' spin on two O, one O atom nearby moves 1.8 Å, and then has 1 O at 1.35 Å, while one other O atom moves 1.1 Å, and 4 atoms have between them formed 2 O–O bonds of 1.35 to 1.48 Å.", "At a charge of +3, HSE06 leaves a force of 1.1 eV/Å, net of any in the perfect cell, on an atom, so that state might gain up to some tenths of an eV by relaxing.", "The study in r²SCAN has these doubts, which the hybrid hasn't tested. With the Fermi level at the valence-band top, Zr on Ba's site and a distant vacancy of Zr together cost 1.1 eV less, so there this vacancy may turn into such a pair.", "HSE06 often makes so wide a gap too narrow, by a few tenths of an eV or, in the widest, by over 2 eV, so levels may lie further from one edge or both than is given, and one just inside the true gap may be missed."], "on_the_method": {"known_error": "This sort of defect wasn't checked systematically, but donors' levels deeper than 0.1 eV were 0.3 eV from measured ones on average, and anion vacancies' 0.5 eV."}}, "run_times": {"this_property": ["Our DFT code, r²SCAN single point (25 atoms, 32 k-points): 13 s on 4 vCPUs (Intel Xeon Platinum 8259CL).", "Our DFT code, HSE06 single point with band energies (25 atoms, 25 k-points, bands at 4 k-points): 82 s on 16 vCPUs (AMD EPYC).", "Our DFT code, r²SCAN single point with band energies (25 atoms, 81 k-points, bands at 4 k-points): 16 s on 4 vCPUs (AMD EPYC).", "Our DFT code, r²SCAN DFPT Γ-point phonons, permittivity and Born charges with their ground state (25 atoms, 32 k-points, further k-points of its own for the field's response): 55 s on 16 vCPUs (Intel Xeon).", "pydefect, finite-size charge corrections, 59 runs: 1 to 6 s each on 4 vCPUs, summing to 2.5 min.", "Its runs, timed or not, include those on the perfect crystal, and the semilocal search for the defect's structures."]}}